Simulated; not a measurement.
{"formula": "Mg4PtAg", "space_group": "C2/m", "property": "optical response and colour of a metal", "method": {"name": "r²SCAN", "program": "dft", "known_error": "In our tests on 21 metals, its reflectance near 633 nm missed the measured one by 4 percentage points in the median, but by 19 to 28 in copper, TiN and AuAl₂, and in an earlier test by 38 in VN."}, "notes": ["The spectrum is that of independent particles, without local fields or spin–orbit coupling. The free electrons' damping isn't calculated, but taken as 0.1 eV. The transitions between bands are smeared by 0.1 eV, and their lifetimes, which would smooth peaks and dips, are left out.", "A reflectance is a flat surface's at normal incidence, and the colour is that of its mirror reflection in daylight. They and ε are means over polarisations. The film is free-standing and has that mean ε, and the sunlight is AM1.5G. The sphere is far smaller than the wavelength, and a value for a range is a mean over photon energy.", "The lowest plasmon is taken as the first energy at which ε₁ rises through zero with an ε₂ under 2, or under 5 if that zero is sharp. The strongest peak of energy loss can lie far higher. Over 8 eV ε₁ often grazes zero, so the plasmon can be many eV wide, and another zero could have counted. Its energy hasn't been tested against measurement."], "structure": {"cell": {"a": 10.295, "b": 3.342, "c": 6.747, "beta": 109.2}, "sites": [["Mg", "4i", 0.3469, 0, 0.6876], ["Mg", "4i", 0.352, 0, 0.1621], ["Pt", "2a", 0, 0, 0], ["Ag", "2c", 0, 0, 0.5]], "relaxed_in": "r²SCAN", "starting_structure": "a calculated one from the Alexandria database"}, "values": {"unscreened_plasma_energy_of_free_electrons_eV": 6.57, "least_unscreened_plasma_energy_over_polarisations_eV": 5.96, "polarisation_of_plasmon_and_onset": "in the direction in which the crystal conducts best", "lowest_plasmon_eV": 10.96, "interband_onset_eV": null, "reflectance_percent": {"450 nm": 67, "550 nm": 68, "633 nm": 68, "650 nm": 68}, "permittivity_at_633_nm": {"ε1": -12, "ε2": 18}, "interband_ε2": {"0.5 eV": 46, "0.75 eV": 39, "1 eV": 41, "1.25 eV": 25, "1.5 eV": 18, "2 eV": 17, "3 eV": 8.1, "5 eV": 3.0}, "plasmonic_quality_−ε1/ε2_at_633_nm": 0.7, "colour_CIELAB": {"L*": 86, "a*": 0, "b*": 1, "C*": 1}, "sunlight_absorbed_by_an_opaque_piece_percent": 26, "daylight_through_a_10_nm_film_percent": 25, "width_of_hyperbolic_range_eV": 0.0, "absorption_of_a_small_sphere_in_water_um2_per_um3": {"400 to 700 nm": 17, "700 to 1350 nm": 3.5}, "mean_interband_ε2_from_800_to_2500_nm": 34}, "ground_state": {"method": "r²SCAN", "program": "dft", "energy_above_hull_meV_per_atom": 72, "magnetic_order": "none"}, "notes_on_the_results": {"notes": ["The free electrons' plasma energy is 6.57 eV (7.1 at 3° from c, 6.6 along b and 6.0 nearly perpendicular to the bc plane). The plasmon is given for light polarised in the direction in which the crystal conducts best. With the transitions between bands, the lowest plasmon lies at 10.96 eV, where that polarisation's ε₁ rises through zero and ε₂, with the free electrons' part, is 1.2.", "For light polarised in the direction in which the crystal conducts best, the ε₂ of the transitions between bands is already over 1 at 0.3 eV, the lowest energy that is looked at, so no onset is given. A clear window, in which it stays under 1 just above the plasmon, is looked for only where the plasmon lies under 5 eV.", "At 633 nm, depending on the polarisation, the reflectance runs from 66 to 71%, a contrast of 4 points by the unrounded values.", "The absorption of a small sphere of it in water has no strong, clear peak between 0.5 and 5 eV, but rises to 167 μm² per μm³ by 5 eV. The sphere's plasmon needs ε₁ near −3.5 and a small ε₂."]}, "run_times": {"this_property": ["r²SCAN single point with independent-particle optics (6 atoms, 540 k-points, 270-point k-mesh for the optics, 78 bands, k·p interpolation between the k-points): 61 s on 4 vCPUs (AMD EPYC)."]}}